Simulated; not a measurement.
{"formula": "Sr4Ru3O12", "space_group": "Pmn2_1", "property": "Mössbauer parameters", "of": {"nucleus": "99Ru"}, "method": {"name": "r²SCAN", "program": "dft", "known_error": "In our tests its isomer shifts missed 11 measured ones by 0.06 mm/s on average, of a range of 1.9."}, "notes": ["The parameters are for atoms at rest. Velocities are for the γ ray of 89.4 keV. The coupling is eQVzz, for the excited level's tabulated quadrupole moment Q of +231 mb (Stone, IAEA, INDC(NDS)-0833, 2021). A site's number counts its element's sites in the structure's order.", "The hyperfine field rests on the calculated magnetic order, leaves out its orbital and dipolar parts, which can be as large, and isn't given as a value. In our tests on two oxides, with parallel spins, it was 0.9 and 2.9 times the measured one.", "The isomer shift is against Ru metal, from the density at the nucleus by a straight line that is fitted to the measured shifts of 11 sites. Four of those are complex ions, which we calculated in salts of our own choice. We haven't compared this nucleus's calculated couplings with measured ones.", "The gradients are those of the magnetic state, whose order, uneven filling of the orbitals or slight distortion can give a site a gradient or an asymmetry that the structure's symmetry forbids.", "The gradient at Ru depends on how its open d shell is filled, which spin–orbit coupling, left out here, can change. In our tests on four salts of Fe with nearly degenerate d orbitals, the splittings were mostly 1.6 to 3 times too large.", "The remaining notes are on the crystal's structure and ground state.", "Without a U, r²SCAN can turn an insulating oxide or halide with moments into a metal.", "r²SCAN can give a metal moments that are too large, or that the real one lacks, and can choose the wrong order."], "caution": "The crystal's structure or ground state is in some doubt; see the notes after the results.", "structure": {"cell": {"a": 5.489, "b": 18.2, "c": 9.719}, "sites": [["Sr", "2a", 0, 0.0024, 0], ["Sr", "2a", 0, 0.1144, 0.3082], ["Sr", "2a", 0, 0.2597, 0.6613], ["Sr", "2a", 0, 0.3808, 0.9871], ["Sr", "2a", 0, 0.4969, 0.3335], ["Sr", "2a", 0, 0.6068, 0.0103], ["Sr", "2a", 0, 0.7534, 0.6617], ["Sr", "2a", 0, 0.8852, 0.3491], ["Ru", "2a", 0, 0.0618, 0.664], ["Ru", "2a", 0, 0.1877, 0.9923], ["Ru", "2a", 0, 0.3096, 0.3275], ["Ru", "2a", 0, 0.5591, 0.662], ["Ru", "2a", 0, 0.6842, 0.3228], ["Ru", "2a", 0, 0.8127, 0.9986], ["O", "2a", 0, 0.0189, 0.4902], ["O", "2a", 0, 0.1139, 0.8483], ["O", "2a", 0, 0.2615, 0.1373], ["O", "2a", 0, 0.3618, 0.4897], ["O", "2a", 0, 0.5072, 0.8217], ["O", "2a", 0, 0.6387, 0.5107], ["O", "2a", 0, 0.7281, 0.137], ["O", "2a", 0, 0.8859, 0.8703], ["O", "4b", 0.2402, 0.6218, 0.2681], ["O", "4b", 0.2426, 0.1359, 0.0801], ["O", "4b", 0.2457, 0.2387, 0.3888], ["O", "4b", 0.2473, 0.5104, 0.5744], ["O", "4b", 0.2485, 0.7553, 0.3895], ["O", "4b", 0.2476, 0.9926, 0.2281], ["O", "4b", 0.2489, 0.374, 0.2572], ["O", "4b", 0.2491, 0.8588, 0.1094]], "relaxed_in": "r²SCAN", "starting_structure": "a calculated one from the Materials Project"}, "values": {"sites": {"Ru1": {"isomer_shift_mm_per_s": 0.21, "quadrupole_coupling_mm_per_s": -0.74, "Vzz_1e21_V_per_m2": -9.54, "asymmetry": 0.08, "Vzz_axis": "towards a neighbouring O", "contact_hyperfine_field_T": null}, "Ru2": {"isomer_shift_mm_per_s": 0.18, "quadrupole_coupling_mm_per_s": 0.11, "Vzz_1e21_V_per_m2": 1.38, "asymmetry": 0.14, "Vzz_axis": "along a", "contact_hyperfine_field_T": null}, "Ru3": {"isomer_shift_mm_per_s": 0.05, "quadrupole_coupling_mm_per_s": -0.21, "Vzz_1e21_V_per_m2": -2.66, "asymmetry": 0.09, "Vzz_axis": "towards a neighbouring O", "contact_hyperfine_field_T": null}, "Ru4": {"isomer_shift_mm_per_s": 0.18, "quadrupole_coupling_mm_per_s": -0.35, "Vzz_1e21_V_per_m2": -4.53, "asymmetry": 0.16, "Vzz_axis": "along b", "contact_hyperfine_field_T": null}, "Ru5": {"isomer_shift_mm_per_s": 0.18, "quadrupole_coupling_mm_per_s": -0.19, "Vzz_1e21_V_per_m2": -2.44, "asymmetry": 0.72, "Vzz_axis": "at 47° to its shortest bond (to O)", "contact_hyperfine_field_T": null}, "Ru6": {"isomer_shift_mm_per_s": 0.02, "quadrupole_coupling_mm_per_s": -0.42, "Vzz_1e21_V_per_m2": -5.42, "asymmetry": 0.11, "Vzz_axis": "towards a neighbouring O", "contact_hyperfine_field_T": null}}, "mean_isomer_shift_mm_per_s": 0.14}, "ground_state": {"method": "r²SCAN", "program": "dft", "energy_above_hull_meV_per_atom": 12, "magnetic_order": "ferrimagnetic"}, "notes_on_the_results": {"notes": ["At Ru1 the calculation gives a contact hyperfine field of −37.4 T, counted as positive along the crystal's net spin moment.", "At Ru2 the calculation gives a contact hyperfine field of +39.6 T, counted as positive along the crystal's net spin moment.", "At Ru3 the calculation gives a contact hyperfine field of −45.4 T, counted as positive along the crystal's net spin moment.", "At Ru4 the calculation gives a contact hyperfine field of −40.5 T, counted as positive along the crystal's net spin moment.", "At Ru5 the calculation gives a contact hyperfine field of −37.7 T, counted as positive along the crystal's net spin moment.", "At Ru6 the calculation gives a contact hyperfine field of +48.1 T, counted as positive along the crystal's net spin moment.", "By Löwdin's projections, Ru1's d orbitals hold 5.97 electrons, and dxy + dx²−y² − (dxz + dyz)/2 − dz² is −0.17, with z along the axis of Vzz; Ru4's d orbitals hold 5.98 electrons, and dxy + dx²−y² − (dxz + dyz)/2 − dz² is −0.10, with z along the axis of Vzz; Ru6's d orbitals hold 6.01 electrons, and dxy + dx²−y² − (dxz + dyz)/2 − dz² is −0.04, with z along the axis of Vzz. These counts move charge from anions to cations, so they compare only between sites with like neighbours, and to about 0.03 electron. A positive imbalance makes Vzz more positive, but uneven p orbitals, which aren't counted, often outweigh it.", "The remaining notes are on the crystal's structure and ground state.", "The crystal's relaxation moved far from the starting structure.", "The crystal's relaxation began in space group Pnma with 76 atoms in the primitive cell, and didn't keep that symmetry.", "The ground state's Fermi level lies about 0.3 eV below a gap of about 0.4 eV, with 4 holes between them for every 76 atoms.", "The ground state leaves out spin–orbit coupling, which is strong on Ru, and can change or remove the moments, and with them the order and any gap."]}, "run_times": {"this_property": ["r²SCAN single point with electric field gradients, 2 runs (76 atoms, spin-polarised): 8.2 min (60 k-points) and 21 min (112 k-points) on 16 vCPUs (AMD EPYC).", "r²SCAN single point (76 atoms, 135 k-points, spin-polarised): 25 min on 16 vCPUs (AMD EPYC).", "Together these used 15 vCPU-hours."]}}